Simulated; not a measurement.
{"property": "charge levels of a point defect", "host": "SiGe, ordered as zinc blende (the real alloy is random)", "formula": "SiGe", "space_group": "F-43m", "defect": "C on a site of Si", "symbol": "C_Si", "method": "The defects' values and the gaps are calculated by DFT, and not measured. The main ones are the hybrid HSE06's, with r²SCAN's beside them where those were obtained. The program is the DFT code, a plane-wave PAW code, at 420 eV, with one mean-value k-point in each supercell. In every functional the cell is held at r²SCAN's lattice, and the host's sites and the distances between them are r²SCAN's. At each charge r²SCAN relaxed many starts in the small cell (sites, bonds made or broken, spins and random moves), and the best of those in the main cell. HSE06 then relaxed the best few at the charges that might be stable, with further starts where a carrier might settle on one atom. In the main cell the lowest states' energies add r²SCAN's change from that k-point to a 2×2×2 mesh. Charged cells have Kumagai and Oba's correction (Phys. Rev. B 89, 195205), by our own code, with the static permittivity. Band edges are the perfect crystal's in the same functional, a hybrid's from a coarse mesh plus r²SCAN's change to a fine one, and they aren't shifted to the measured gap. As a check of the size, r²SCAN's lowest structures were relaxed again in the large cell. There is no spin–orbit coupling, dispersion term or vibrational energy. Each run's spin is collinear and fixed. Open shells with no net spin were tried only on dangling bonds in a covalent crystal, or where some moments had turned over by themselves. Holes on separate anions were mostly tried only with parallel spins, so their net spin is undecided.", "known_error": "Against 60 measured levels of pairs, most of them in Si and none a deep one in an oxide, this method's HSE06 missed by 0.09 eV on average and by at most 0.42, so close levels or spins may be in the wrong order, and 14 of the 60 came out metastable or at or beyond a band's edge. Against 18 measured binding energies HSE06 missed by 0.21 eV on average and by at most 0.74, nearly always binding too strongly. Other functionals' values weren't checked against measurements. Levels in wide-gap oxides and nitrides are probably less sure, since they move with the share of exact exchange. The large cell moved about 95% of r²SCAN's levels and bindings by 0.09 eV or less, though it tends to move a layered host's further. Searching 61 defects again, with three times the random moves, found a lower state in HSE06 for 5 of them, by 0.2 to 0.5 eV, and at 7 of 183 stable charges.", "definitions": "Each charge has the lowest sites, shape and spin that were found for it, so a level may join states on unlike sites. Levels are thermodynamic. Stable charges, structures and unlabelled values are HSE06's. A level at or just beyond an edge is of a localised state, and may lie inside the real gap, above all where HSE06's is too narrow. Another functional's values are for the same charges, from its own valence band, and may lie outside its own gap. They're left out where no such state was obtained in it, or its lowest isn't counted. A state isn't counted if a carrier has over 30% of its weight spread on the far half of the atoms, so shallow, hydrogen-like levels are missing, and such a donor or acceptor shows as charged across the gap. Nor is one in which the host breaks down at an extreme charge, by joining its anions with more holes than the parts bring or by further atoms leaving their sites, though most that have a milder charge's shape do count, as do most pairs with v_O at +2. Such states weren't searched in full. A state's energy is its cell's less the perfect cell's, with its electrons exchanged at the valence band's top and no reservoir for its atoms. Its nearest atoms are in Å from its middle. An atom's moment is the spin in its share of the cell, which can be a neighbour's dangling bond's. A small v is a vacancy.", "notes_with_values_in_HSE06_unless_they_name_another_method": ["Some of these results are doubtful; see the notes after them."], "band_gap_eV": {"HSE06": 1.1, "r2SCAN": 0.77}, "stable_charges_in_HSE06": [0], "charge_transition_levels": [], "states": [{"method": "HSE06, with r²SCAN's change to the finer mesh in its energy", "charge": 0, "stable_for_fermi_levels_eV": [0.0, 1.1], "net_spin_μB": 0, "structure": "One C lies on a 4-fold site of Si, with 4 Ge at 2.09 Å.", "energy_eV": {"HSE06": 387.692}, "of_which_Kumagai_Oba_correction_eV": 0, "nearest_atoms": ["C 0.00 0.00 0.00", "Ge -1.21 -1.21 -1.21", "Ge 1.21 1.21 -1.21", "Ge -1.21 1.21 1.21", "Ge 1.21 -1.21 1.21"]}], "search": {"charges_tried": [-2, -1, 0, 1, 2], "r2SCAN_relaxations_in_the_small_cell": 216, "r2SCAN_relaxations_in_the_main_cell": 9, "HSE06_relaxations": 1}, "host_crystal": {"lattice": "relaxed in r²SCAN", "primitive_cell_Å": ["2.7725 -2.7725 0.0000", "-2.7725 0.0000 -2.7724", "2.7725 2.7725 0.0000"], "atoms_Å": ["Ge 2.7725 2.7725 0.0000", "Si 1.3863 -1.3863 -1.3862"], "static_permittivity_in_r2SCAN_xx_yy_zz": [13.0, 13.0, 13.0], "supercells": {"small": {"atoms": 64, "nearest_image_Å": 11.1}, "main": {"atoms": 216, "nearest_image_Å": 16.6, "matrix": [[3, 6, 3], [3, 0, 3], [3, 0, -3]], "k_point": [0.23, -0.23, -0.25]}, "large": {"atoms": 512, "nearest_image_Å": 22.2}}}, "notes_on_the_results": {"notes_with_values_in_HSE06_unless_they_name_another_method": ["C_Si(0) is metastable: in r²SCAN the same atoms are 0.65 eV lower as another defect, which isn't counted and wasn't itself searched. There: One Ge lies 0.33 Å from a 4-fold site of Si, with 1 C at 2.15 Å and 3 Ge at 2.49 Å. One C lies on a 4-fold site of Ge, with 3 Si at 2.00 Å and 1 Ge at 2.15 Å. Those two atoms are 2.15 Å apart."]}, "run_times": ["search of many r²SCAN relaxations, four at a time, in the small cell, 5 runs (64 atoms): 714 to 1,368 s each on 16 vCPUs (AMD EPYC).", "r²SCAN relaxation, in the main cell, 4 runs: 5 to 8 s each on one H100.", "r²SCAN relaxation, in the main cell, 6 runs: 91 to 404 s each on 16 vCPUs (AMD EPYC).", "HSE06 band edges, in the primitive cell (2 atoms): 12 s on 32 vCPUs (AMD EPYC).", "r²SCAN band edges, in the primitive cell, 2 runs (2 atoms): 7 to 19 s each on 32 vCPUs (AMD EPYC).", "HSE06 relaxation, in the main cell, 2 runs: 10 to 12 s each on one H100.", "r²SCAN single point, in the main cell on 2×2×2 k-points, 3 runs: 7 to 8 s each on one H100.", "r²SCAN single point, in the main cell: 4 s on one H100.", "r²SCAN relaxation, in the large cell, 2 runs: 13 s each on one H100."]}